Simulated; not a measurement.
{"formula": "C9H5ClFNO2S", "space_group": "P2_1/c", "property": "relaxed structure and formation energy", "method": {"name": "r²SCAN+rVV10", "program": "dft", "known_error": "On molecular and organic crystals with hydrogen in our tests, none with a Hubbard U, it put 14 formation energies 0.1 eV per atom below their measured enthalpies, and made volumes 5% too small, on average. Its competing phases and elements may have used any of our builds. Put on one zero, their energies agreed within 0.13 meV per atom in nine of ten, but about one magnetic run in fifty ended in another state."}, "notes": ["The hull is built from a list of measured and predicted phases of these elements, in the same method. Most of those were relaxed by a learned potential and then loosely by DFT, which in a few left the potential's cell as it was.", "The formation energy leaves out zero-point energy, which matters with so much hydrogen.", "The cohesive energy is relative to free atoms, and not to free molecules.", "An organic compound can lie far above the hull and still keep, since its bonds change only over high barriers.", "The groups are judged by their atoms' distances, and leave out bonds to metals.", "A label such as C1 counts that element's sites, in the structure's order.", "Our list of phases has no other structure of this formula, so none was compared.", "In a crystal of molecules, the gap in r²SCAN+rVV10 was typically 35 to 45% narrower than by G₀W₀ in our tests."], "values": {"formation_energy_eV_per_atom": -0.249, "energy_above_hull_meV_per_atom": 338, "cohesive_energy_eV_per_atom": 5.09, "band_gap_eV": 2.66, "gap_is_direct": false, "least_direct_gap_eV": 2.77, "density_g_per_cm3": 1.85, "volume_Å3_per_atom": 11.05, "magnetic_order": "none", "covalent_groups_of_non_metals_per_formula_unit": {"C9H5ClFNO2S": 1}, "dimensions_of_bonding": 0, "is_polar": false, "nearest_neighbours_Å": {"C–H": 1.08, "C–N": 1.31, "C–F": 1.34, "C–C": 1.37, "O–S": 1.43, "S–Cl": 2.07}, "neighbours": {"C1, C2 and C3": "1 H at 1.08 Å and 2 C at 1.37 to 1.41 Å (C–C–C 120 to 121°)", "C4": "2 C at 1.38 and 1.43 Å (121° apart) and 1 S at 1.76 Å", "C5 and C9": "1 H at 1.09 Å, 1 N at 1.31 to 1.35 Å and 1 C at 1.37 to 1.41 Å (N–C–C 123 to 124°)", "C6 and C7": "3 C at 1.41 to 1.43 Å", "C8": "1 F at 1.34 Å and 2 C at 1.37 and 1.41 Å", "H1, H2, H3, H4 and H5": "1 C at 1.08 to 1.09 Å", "O1 and O2": "1 S at 1.43 Å", "N": "2 C at 1.31 and 1.35 Å (117° apart)", "S": "2 O at 1.43 Å (120° apart), 1 C at 1.76 Å and 1 Cl at 2.07 Å", "Cl": "1 S at 2.07 Å", "F": "1 C at 1.34 Å"}, "lowest_mixture_of_other_formulas": [{"formula": "C", "share_of_atoms": 0.4}, {"formula": "NH4Cl", "space_group": "P-43m", "share_of_atoms": 0.2, "formation_energy_eV_per_atom": -0.706, "structure_is_from": "the Materials Project"}, {"formula": "CO2", "space_group": "Pa-3", "share_of_atoms": 0.15, "formation_energy_eV_per_atom": -1.384, "structure_is_from": "the Materials Project"}, {"formula": "NH4(HF)3F", "space_group": "R3c", "share_of_atoms": 0.15, "formation_energy_eV_per_atom": -1.365, "structure_is_from": "the Materials Project"}, {"formula": "NH4(HCl)3Cl", "space_group": "R3c", "share_of_atoms": 0.05, "formation_energy_eV_per_atom": -0.674, "structure_is_by_analogy": true}, {"formula": "S", "share_of_atoms": 0.05}], "energy_above_that_mixture_meV_per_atom": 338}, "structure": {"cell": {"a": 7.55, "b": 15.385, "c": 10.117, "beta": 131.22}, "sites": [["C", "4e", -0.0193, 0.1395, 0.2598], ["C", "4e", 0.052, 0.004, 0.1851], ["C", "4e", 0.0992, 0.5584, 0.3243], ["C", "4e", 0.21, 0.1653, 0.3516], ["C", "4e", 0.2629, 0.5713, 0.0699], ["C", "4e", 0.285, 0.03, 0.2722], ["C", "4e", 0.3702, 0.113, 0.3564], ["C", "4e", 0.3964, 0.6309, 0.0676], ["C", "4e", 0.4364, 0.5264, 0.7769], ["H", "4e", -0.0031, 0.5602, 0.6263], ["H", "4e", 0.137, 0.6816, 0.2436], ["H", "4e", 0.0823, 0.5871, 0.0066], ["H", "4e", 0.2784, 0.5389, 0.3915], ["H", "4e", 0.3698, 0.5899, 0.7148], ["O", "4e", 0.095, 0.21, 0.9587], ["O", "4e", 0.4836, 0.7493, 0.3517], ["N", "4e", 0.3448, 0.0075, 0.6466], ["S", "4e", 0.29, 0.2394, 0.9766], ["Cl", "4e", 0.3214, 0.1487, 0.8425], ["F", "4e", 0.2975, 0.7076, 0.992]], "relaxed_in": "r²SCAN+rVV10", "before_relaxation": {"source": "a measured one from the Crystallography Open Database", "space_group": "P2_1/c", "cell": {"a": 7.789, "b": 15.353, "c": 10.606, "beta": 130.83}, "sites": [["C", "4e", 0.0025, 0.1419, 0.2727], ["C", "4e", 0.0641, 0.0083, 0.1916], ["C", "4e", 0.0771, 0.5621, 0.3119], ["C", "4e", 0.2245, 0.1675, 0.3604], ["C", "4e", 0.2693, 0.5726, 0.0716], ["C", "4e", 0.2918, 0.0332, 0.2763], ["C", "4e", 0.377, 0.1146, 0.3607], ["C", "4e", 0.3958, 0.6312, 0.0662], ["C", "4e", 0.4366, 0.5232, 0.7772], ["H", "4e", 0.0113, 0.5454, 0.638], ["H", "4e", 0.0957, 0.6782, 0.2302], ["H", "4e", 0.1201, 0.5868, 0.0195], ["H", "4e", 0.2273, 0.5459, 0.3707], ["H", "4e", 0.3774, 0.5762, 0.7221], ["O", "4e", 0.1156, 0.2066, 0.9622], ["O", "4e", 0.4814, 0.7465, 0.3587], ["N", "4e", 0.3513, 0.0058, 0.6496], ["S", "4e", 0.3027, 0.2367, 0.9793], ["Cl", "4e", 0.3343, 0.1483, 0.852], ["F", "4e", 0.2974, 0.7078, 0.9903]]}}, "measured": ["Measured at 293 K: a = 7.789 Å, b = 15.353 Å, c = 10.606 Å and β = 130.83° (Ohba et al., Acta Crystallographica C, 2012; COD 2018640). The relaxed volume is 7.9% smaller. In the measured cell, the relaxed fractional coordinates put every atom but H within 0.15 Å of its measured place, and every H within 0.33 Å. A measured place of H is often rough, above all where it was found with X-rays, which hardly see H and put it too near the atom that it is bonded to."], "notes_on_the_results": {"notes": ["DFT reaches this structure both by itself and after a learned potential has taken the relaxation's first steps. No distortion of lower symmetry was looked for, except any that an order of spins or orbitals brings, so the crystal may be unstable against one.", "Its volume ends 8% smaller than in the measured structure from which it began. The calculation leaves out thermal and zero-point expansion.", "The strongest bonds, judged by their lengths, form separate C₉H₅O₂NSClF groups, and the shortest contact between those is H–O at 2.31 Å. Between atoms other than H it is O–F at 2.98 Å.", "The formation energy is relative to graphite, H₂ molecules, O₂ molecules, N₂ molecules, orthorhombic S₈, Cl₂ molecules and F₂ molecules.", "No moments survive from a start with parallel spins.", "The band gap is indirect, from the zone-boundary point k = (0.5, 0, 0) to Γ. The least direct gap lies at a point near k = (0.07, 0, −0.36). Here k is in the reciprocal axes of the conventional cell."]}, "run_times": {"relaxation_and_ground_state": ["The learned potential PET-MAD, first guess at the structure, which DFT may not use (80 atoms): 60 s on 4 vCPUs (AMD EPYC).", "r²SCAN+rVV10 single point, 2 runs (80 atoms, 12 k-points, spin-polarised): 58 to 59 s each on 16 vCPUs (Intel Xeon).", "r²SCAN+rVV10 relaxation, 5 runs (80 atoms): from 23 s (12 k-points, 2 steps) to 65 s (12 k-points, 15 steps) on 16 vCPUs (Intel Xeon), summing to 3.2 min.", "r²SCAN+rVV10 single point with band energies, 3 runs (80 atoms, 12 k-points): from 17 s (bands at 10 k-points) to 34 s (bands at 28 k-points) on 16 vCPUs (Intel Xeon), summing to 74 s.", "Together these used 1.8 vCPU-hours."]}}